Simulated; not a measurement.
{"material": "amorphous Hf₂Y₂O₇ on Si", "family": "amorphous insulators on silicon, germanium and other cubic channels", "design": {"channel": "Si", "host": "Y", "guest": "Hf", "share": 0.5, "nitrogen": 0}, "what": "one periodic stack of amorphous Hf₂Y₂O₇ and Si(001), with two interfaces", "formula": "Hf20Y20O86Si88", "method": "A stack is periodic, with two abrupt interfaces on Si(001), and has no native oxide, interlayer, hydrogen or fixed charge. The insulator has just enough extra anions to take the electrons of the faces' cut bonds. The insulator was melted and quenched between the faces by the learned potential PET-MAD, with every mass set to 25 u, under restraints that keep the channel whole, its back bonds free of anions, the anions apart and the film unpolarised. Then r²SCAN relaxed it for up to about eight steps at one k-point, with the channel's inner planes held, and lined up the two sides by the potentials at their atoms. The insulator's edges are medians over 6 cells of the glass alone, which PET-MAD quenched and r²SCAN relaxed. They are from PBE0 with 1/ε∞ of exact exchange, in one snapshot of PET-MAD's zero-point and 300 K vibrations. The channel's edges are HSE06's at r²SCAN's lattice, with the valence edge raised as spin–orbit coupling raises r²SCAN's. The code is our DFT code, but for the channel's lattice and spin–orbit shift and the glass's ε∞, which are VASP's.", "check_against_measurements": {"summary": "This method failed its check, against internal photoemission from one group on 12 channels and photoemission from seven groups on silicon. Between channels, a change in the insulator's conduction edge over the channel's valence edge was 0.68 eV off (root mean square), where 0.5 was allowed and predicting no change gives 0.70. A change of insulator was 0.69 eV off for electrons, against 0.64, and 0.87 for holes, against 0.92. Without silica, both were about twice as far off as predicting no change. Against internal photoemission, the conduction edges of insulators other than silica lay 0.5 eV too low on silicon, on average, and 0.5 eV too high on germanium. Barriers for holes were 0.7 eV too high on average, and Al₂O₃'s and HfO₂'s on silicon 0.9 to 2.3 eV too high. Nine of the alloy channels weren't compared, SiGe among them. The channel's gap, which the barrier for electrons subtracts, is unchecked, as are the density, the permittivity and the bonds.", "properties": {}}, "caveats": ["The potential feels no long-range field, and it sets where the ions near the interface end up, and so the interface's dipole. Melting eight pairs again in r²SCAN moved their mean barriers by up to 0.7 eV, and the standard errors leave that out.", "A stack has a gap if r²SCAN gives it over 0.3 eV at its one k-point. The others are averaged in, and the mean is unsound if they are the majority.", "By our own rule, a cell is partly crystallised if its cations' strongest Bragg peak is over half a perfect crystal's. Glassy ones have 0.15 to 0.4 of it, and some lie between.", "The hybrid's gaps of these glasses can miss those of real films by about 2 eV either way. Silica's is 9.9 eV against a measured 8.9 (Afanas'ev and Stesmans, 2000)."], "against_photoemission": "This very pair wasn't compared. In the check's Al₂Hf₂O₇ on Si, the insulator's conduction edge over the channel's valence edge is 0.76 eV below one group's measured value, and the barrier for holes is 1.77 eV above one group's measured value. In the check's HfO₂ on Si, the insulator's conduction edge over the channel's valence edge is 0.65 eV below the median of 3 series of measurements (whose values span 0.1 eV), and the barrier for holes is 1.12 eV above the median of 6 series of measurements (whose values span 0.6 eV). In the check's Hf₀.₇Si₀.₃O₂ on Si, the insulator's conduction edge over the channel's valence edge is 0.37 eV below the median of 2 series of measurements (whose values span 0.5 eV), and the barrier for holes is 1.20 eV above the median of 2 series of measurements (whose values span 0.6 eV). In the check's Hf₀.₉Si₀.₁O₂ on Si, the insulator's conduction edge over the channel's valence edge is 0.25 eV below one group's measured value, and the barrier for holes is 0.63 eV above one group's measured value. In the check's Y₂O₃ on Si, the insulator's conduction edge over the channel's valence edge is 0.13 eV below the median of 2 series of measurements (whose values span 0.4 eV), and the barrier for holes is 0.14 eV below the median of 2 series of measurements (whose values span 0.8 eV). This design may miss by another amount.", "this_stack": {"electron_barrier_ev": 1.846, "hole_barrier_ev": 3.221, "r2scan_gap_at_one_k_point_ev": 1.142}, "mean_of_all_stacks": {"electron_barrier_ev": 1.878, "hole_barrier_ev": 3.19, "percent_with_a_gap": 100.0}, "partly_crystallised": false, "strongest_bragg_peak_of_the_cations": 0.425, "mean_atom_of_the_channel_faces": {"bonds_to_insulator_anions": 2.0, "bonds_to_insulator_cations": 0.0, "bonds_along_the_face": 0.0, "share_with_under_four_bonds": 0.0}, "largest_force_left_ev_angstrom": 0.291, "quench_ps": 13.8, "structure_from_learned_potential": {"lattice_angstrom": [[10.88, 0.0, 0.0], [0.0, 10.88, 0.0], [0.0, 0.0, 30.054]], "sites_fractional": [["Si", 0.9745, 0.9882, 0.4521], ["Si", 0.2599, 0.2926, 0.4582], ["Si", 0.9716, 0.4783, 0.4527], ["Si", 0.2665, 0.7667, 0.4522], ["Si", 0.4691, 0.9782, 0.4601], ["Si", 0.7659, 0.2698, 0.4522], ["Si", 0.4794, 0.4908, 0.4539], ["Si", 0.7857, 0.7643, 0.4545], ["Si", 0.12, 0.3787, 0.4081], ["Si", 0.3658, 0.1286, 0.4152], ["Si", 0.1235, 0.8797, 0.4089], ["Si", 0.3736, 0.6272, 0.4069], ["Si", 0.6221, 0.3793, 0.4093], ["Si", 0.8699, 0.1272, 0.4064], ["Si", 0.6242, 0.8747, 0.4148], ["Si", 0.8782, 0.6255, 0.4055], ["Si", 0.0002, 0.2485, 0.3623], ["Si", 0.2495, 0.0047, 0.3642], ["Si", 0.005, 0.7514, 0.362], ["Si", 0.2477, 0.5017, 0.3623], ["Si", 0.4971, 0.2478, 0.3654], ["Si", 0.7439, 0.9979, 0.3638], ["Si", 0.5036, 0.7524, 0.364], ["Si", 0.7475, 0.5005, 0.3623], ["Si", 0.125, 0.125, 0.3167], ["Si", 0.375, 0.375, 0.3167], ["Si", 0.125, 0.625, 0.3167], ["Si", 0.375, 0.875, 0.3167], ["Si", 0.625, 0.125, 0.3167], ["Si", 0.875, 0.375, 0.3167], ["Si", 0.625, 0.625, 0.3167], ["Si", 0.875, 0.875, 0.3167], ["Si", 0.0, 0.0, 0.2715], ["Si", 0.25, 0.25, 0.2715], ["Si", 0.0, 0.5, 0.2715], ["Si", 0.25, 0.75, 0.2715], ["Si", 0.5, 0.0, 0.2715], ["Si", 0.75, 0.25, 0.2715], ["Si", 0.5, 0.5, 0.2715], ["Si", 0.75, 0.75, 0.2715], ["Si", 0.125, 0.375, 0.2262], ["Si", 0.375, 0.125, 0.2262], ["Si", 0.125, 0.875, 0.2262], ["Si", 0.375, 0.625, 0.2262], ["Si", 0.625, 0.375, 0.2262], ["Si", 0.875, 0.125, 0.2262], ["Si", 0.625, 0.875, 0.2262], ["Si", 0.875, 0.625, 0.2262], ["Si", 0.0, 0.25, 0.181], ["Si", 0.25, 0.0, 0.181], ["Si", 0.0, 0.75, 0.181], ["Si", 0.25, 0.5, 0.181], ["Si", 0.5, 0.25, 0.181], ["Si", 0.75, 0.0, 0.181], ["Si", 0.5, 0.75, 0.181], ["Si", 0.75, 0.5, 0.181], ["Si", 0.125, 0.125, 0.1357], ["Si", 0.375, 0.375, 0.1357], ["Si", 0.125, 0.625, 0.1357], ["Si", 0.375, 0.875, 0.1357], ["Si", 0.625, 0.125, 0.1357], ["Si", 0.875, 0.375, 0.1357], ["Si", 0.625, 0.625, 0.1357], ["Si", 0.875, 0.875, 0.1357], ["Si", 0.9987, 0.9996, 0.092], ["Si", 0.2542, 0.2465, 0.0959], ["Si", 0.9972, 0.5043, 0.0891], ["Si", 0.2555, 0.7461, 0.0879], ["Si", 0.5103, 0.9922, 0.0902], ["Si", 0.7491, 0.2518, 0.0881], ["Si", 0.4997, 0.5038, 0.0876], ["Si", 0.7596, 0.7441, 0.0878], ["Si", 0.143, 0.382, 0.0538], ["Si", 0.3764, 0.1218, 0.0528], ["Si", 0.1208, 0.8728, 0.0477], ["Si", 0.3868, 0.635, 0.0366], ["Si", 0.6238, 0.3771, 0.0409], ["Si", 0.882, 0.1259, 0.0445], ["Si", 0.6464, 0.8786, 0.0424], ["Si", 0.8813, 0.6203, 0.0357], ["Si", 0.0389, 0.2428, 0.0112], ["Si", 0.2289, 0.0228, 0.0095], ["Si", 0.0043, 0.7669, 0.9932], ["Si", 0.2803, 0.4677, 0.002], ["Si", 0.4755, 0.2521, 0.0039], ["Si", 0.7958, 0.9789, 0.9937], ["Si", 0.5416, 0.7542, 0.9913], ["Si", 0.7224, 0.5195, 0.9902], ["Y", 0.7214, 0.3925, 0.6291], ["O", 0.749, 0.1981, 0.5947], ["Y", 0.2614, 0.2607, 0.7399], ["O", 0.8925, 0.284, 0.6607], ["O", 0.2339, 0.0486, 0.7195], ["O", 0.1578, 0.8399, 0.6198], ["Y", 0.3739, 0.3118, 0.618], ["Y", 0.9308, 0.7088, 0.8423], ["O", 0.6225, 0.8672, 0.7278], ["O", 0.513, 0.154, 0.9658], ["O", 0.5376, 0.802, 0.8312], ["O", 0.1814, 0.6245, 0.5871], ["O", 0.2845, 0.1074, 0.6088], ["O", 0.2028, 0.7045, 0.4963], ["O", 0.1411, 0.012, 0.831], ["Hf", 0.6413, 0.1915, 0.8389], ["O", 0.3565, 0.606, 0.8813], ["O", 0.2144, 0.9347, 0.5417], ["Y", 0.6126, 0.9548, 0.6581], ["O", 0.999, 0.2381, 0.802], ["O", 0.0115, 0.5511, 0.8748], ["Y", 0.39, 0.4371, 0.8282], ["O", 0.2221, 0.7795, 0.7088], ["O", 0.1707, 0.3495, 0.6047], ["O", 0.2007, 0.4864, 0.9569], ["O", 0.3097, 0.1367, 0.9021], ["O", 0.8961, 0.4203, 0.7466], ["Hf", 0.8645, 0.587, 0.5465], ["Y", 0.0334, 0.4291, 0.8142], ["Y", 0.4979, 0.5048, 0.702], ["O", 0.6635, 0.3615, 0.6991], ["Hf", 0.5686, 0.2142, 0.7288], ["O", 0.5244, 0.8486, 0.9491], ["O", 0.7068, 0.2028, 0.495], ["Y", 0.1743, 0.2721, 0.9189], ["Y", 0.4107, 0.8909, 0.7251], ["O", 0.1926, 0.2953, 0.509], ["O", 0.0233, 0.0586, 0.4953], ["Y", 0.3936, 0.9324, 0.5766], ["O", 0.799, 0.9347, 0.6274], ["O", 0.862, 0.526, 0.6548], ["O", 0.4136, 0.8561, 0.6506], ["Hf", 0.1309, 0.7741, 0.5519], ["Y", 0.9586, 0.824, 0.64], ["O", 0.9569, 0.022, 0.77], ["O", 0.5165, 0.3882, 0.7643], ["O", 0.6078, 0.5585, 0.8158], ["O", 0.9413, 0.8978, 0.8693], ["O", 0.1818, 0.43, 0.761], ["O", 0.706, 0.5329, 0.5724], ["O", 0.1611, 0.7475, 0.8607], ["Hf", 0.904, 0.5891, 0.7165], ["O", 0.4171, 0.7132, 0.5837], ["O", 0.9789, 0.4588, 0.5814], ["O", 0.3734, 0.3876, 0.4657], ["O", 0.3077, 0.6196, 0.7945], ["Y", 0.9028, 0.2203, 0.737], ["O", 0.5478, 0.0549, 0.8756], ["Hf", 0.9641, 0.0798, 0.8377], ["O", 0.7594, 0.0425, 0.9468], ["Y", 0.3526, 0.0709, 0.8314], ["Y", 0.1324, 0.9192, 0.7623], ["O", 0.8992, 0.8729, 0.9807], ["O", 0.5247, 0.1294, 0.7882], ["O", 0.371, 0.352, 0.9851], ["O", 0.0735, 0.5453, 0.6875], ["O", 0.3136, 0.2518, 0.8076], ["Hf", 0.6159, 0.7177, 0.7781], ["O", 0.0854, 0.7365, 0.9484], ["O", 0.5617, 0.36, 0.8599], ["O", 0.7768, 0.6795, 0.4991], ["O", 0.6282, 0.6344, 0.9781], ["O", 0.9519, 0.7395, 0.5688], ["O", 0.9964, 0.0002, 0.6789], ["O", 0.1169, 0.25, 0.684], ["O", 0.2781, 0.9579, 0.9644], ["O", 0.7786, 0.2985, 0.8722], ["O", 0.7743, 0.0591, 0.8408], ["O", 0.7509, 0.4475, 0.9434], ["O", 0.1415, 0.1402, 0.9907], ["Hf", 0.6152, 0.149, 0.5492], ["O", 0.4757, 0.6873, 0.7359], ["Hf", 0.8616, 0.1084, 0.6356], ["O", 0.3743, 0.8624, 0.4697], ["O", 0.3465, 0.4608, 0.5631], ["Hf", 0.0256, 0.4072, 0.6461], ["Hf", 0.4375, 0.0147, 0.9291], ["O", 0.5243, 0.5507, 0.5003], ["Y", 0.8409, 0.2302, 0.9326], ["O", 0.8658, 0.3771, 0.4688], ["Hf", 0.29, 0.7161, 0.642], ["Hf", 0.3543, 0.7548, 0.8408], ["Y", 0.8109, 0.9206, 0.7398], ["Hf", 0.7106, 0.4925, 0.8742], ["O", 0.0168, 0.5299, 0.5026], ["O", 0.3122, 0.5662, 0.68], ["O", 0.8812, 0.8763, 0.4679], ["O", 0.341, 0.9042, 0.8822], ["Y", 0.7037, 0.8835, 0.8716], ["O", 0.0254, 0.1093, 0.6042], ["O", 0.2007, 0.4148, 0.8681], ["O", 0.8282, 0.4922, 0.8228], ["O", 0.4107, 0.3032, 0.6923], ["O", 0.5636, 0.0164, 0.593], ["O", 0.517, 0.2801, 0.57], ["Y", 0.1396, 0.1209, 0.546], ["Hf", 0.5027, 0.5563, 0.5663], ["Hf", 0.1541, 0.0844, 0.6584], ["O", 0.0133, 0.1541, 0.8975], ["O", 0.4966, 0.0711, 0.697], ["Hf", 0.7077, 0.4374, 0.7726], ["O", 0.7565, 0.6763, 0.8821], ["O", 0.3207, 0.8918, 0.7897], ["Y", 0.1384, 0.914, 0.9009], ["O", 0.7255, 0.2481, 0.7765], ["O", 0.5251, 0.4754, 0.6288], ["O", 0.9994, 0.3135, 0.9657], ["O", 0.4959, 0.0293, 0.5108], ["O", 0.7159, 0.5929, 0.7349], ["Hf", 0.1631, 0.4604, 0.552], ["O", 0.7541, 0.0966, 0.6977], ["Hf", 0.1745, 0.5871, 0.9007], ["O", 0.7788, 0.8029, 0.799], ["O", 0.0342, 0.6454, 0.7708], ["O", 0.8993, 0.7715, 0.7042], ["Hf", 0.204, 0.6039, 0.7395]]}, "structure_after_r2scan": {"lattice_angstrom": [[10.88, 0.0, 0.0], [0.0, 10.88, 0.0], [0.0, 0.0, 30.054]], "sites_fractional": [["Si", 0.9749, 0.9885, 0.4507], ["Si", 0.2611, 0.2944, 0.4571], ["Si", 0.9705, 0.4793, 0.4527], ["Si", 0.2663, 0.7679, 0.4516], ["Si", 0.4677, 0.9801, 0.4595], ["Si", 0.7651, 0.2701, 0.4515], ["Si", 0.4796, 0.4918, 0.4522], ["Si", 0.7845, 0.7665, 0.4534], ["Si", 0.1202, 0.381, 0.408], ["Si", 0.3652, 0.1289, 0.4147], ["Si", 0.1239, 0.8801, 0.4086], ["Si", 0.3729, 0.6286, 0.4063], ["Si", 0.6226, 0.3801, 0.4088], ["Si", 0.8699, 0.1283, 0.406], ["Si", 0.6236, 0.877, 0.4149], ["Si", 0.8771, 0.6263, 0.4055], ["Si", 0.0008, 0.2496, 0.3621], ["Si", 0.2499, 0.0043, 0.3636], ["Si", 0.0049, 0.7512, 0.3618], ["Si", 0.2482, 0.5023, 0.3618], ["Si", 0.4972, 0.2484, 0.3649], ["Si", 0.7445, 0.9981, 0.3634], ["Si", 0.5041, 0.7536, 0.3637], ["Si", 0.7482, 0.5005, 0.3618], ["Si", 0.125, 0.125, 0.3167], ["Si", 0.375, 0.375, 0.3167], ["Si", 0.125, 0.625, 0.3167], ["Si", 0.375, 0.875, 0.3167], ["Si", 0.625, 0.125, 0.3167], ["Si", 0.875, 0.375, 0.3167], ["Si", 0.625, 0.625, 0.3167], ["Si", 0.875, 0.875, 0.3167], ["Si", 0.0, 0.0, 0.2715], ["Si", 0.25, 0.25, 0.2715], ["Si", 0.0, 0.5, 0.2715], ["Si", 0.25, 0.75, 0.2715], ["Si", 0.5, 0.0, 0.2715], ["Si", 0.75, 0.25, 0.2715], ["Si", 0.5, 0.5, 0.2715], ["Si", 0.75, 0.75, 0.2715], ["Si", 0.125, 0.375, 0.2262], ["Si", 0.375, 0.125, 0.2262], ["Si", 0.125, 0.875, 0.2262], ["Si", 0.375, 0.625, 0.2262], ["Si", 0.625, 0.375, 0.2262], ["Si", 0.875, 0.125, 0.2262], ["Si", 0.625, 0.875, 0.2262], ["Si", 0.875, 0.625, 0.2262], ["Si", 0.0, 0.25, 0.181], ["Si", 0.25, 0.0, 0.181], ["Si", 0.0, 0.75, 0.181], ["Si", 0.25, 0.5, 0.181], ["Si", 0.5, 0.25, 0.181], ["Si", 0.75, 0.0, 0.181], ["Si", 0.5, 0.75, 0.181], ["Si", 0.75, 0.5, 0.181], ["Si", 0.125, 0.125, 0.1357], ["Si", 0.375, 0.375, 0.1357], ["Si", 0.125, 0.625, 0.1357], ["Si", 0.375, 0.875, 0.1357], ["Si", 0.625, 0.125, 0.1357], ["Si", 0.875, 0.375, 0.1357], ["Si", 0.625, 0.625, 0.1357], ["Si", 0.875, 0.875, 0.1357], ["Si", 0.9978, 0.9995, 0.0916], ["Si", 0.2525, 0.2473, 0.0951], ["Si", 0.9955, 0.5044, 0.0889], ["Si", 0.2539, 0.7466, 0.0881], ["Si", 0.508, 0.9933, 0.0899], ["Si", 0.7474, 0.2518, 0.0879], ["Si", 0.4984, 0.5033, 0.0871], ["Si", 0.7578, 0.7433, 0.0874], ["Si", 0.1361, 0.3791, 0.0525], ["Si", 0.3724, 0.1198, 0.0513], ["Si", 0.1184, 0.8711, 0.0472], ["Si", 0.3809, 0.6321, 0.0363], ["Si", 0.6185, 0.3731, 0.0398], ["Si", 0.876, 0.1229, 0.0442], ["Si", 0.64, 0.8745, 0.042], ["Si", 0.8762, 0.6176, 0.0345], ["Si", 0.0301, 0.2409, 0.0098], ["Si", 0.2223, 0.0229, 0.0082], ["Si", 0.9984, 0.7663, 0.9934], ["Si", 0.2725, 0.4659, 0.0011], ["Si", 0.468, 0.2506, 0.0019], ["Si", 0.7877, 0.9733, 0.9942], ["Si", 0.5329, 0.7502, 0.9912], ["Si", 0.7136, 0.5157, 0.9891], ["Y", 0.7082, 0.3808, 0.6238], ["O", 0.7599, 0.1853, 0.5913], ["Y", 0.2416, 0.2684, 0.7415], ["O", 0.8838, 0.2832, 0.659], ["O", 0.2384, 0.0603, 0.7182], ["O", 0.1635, 0.8378, 0.617], ["Y", 0.3737, 0.3183, 0.6168], ["Y", 0.9289, 0.7186, 0.8414], ["O", 0.6092, 0.8691, 0.7297], ["O", 0.5046, 0.1574, 0.9618], ["O", 0.5175, 0.8052, 0.829], ["O", 0.1815, 0.6229, 0.5858], ["O", 0.2899, 0.1131, 0.6069], ["O", 0.202, 0.7049, 0.4954], ["O", 0.123, 0.0213, 0.8277], ["Hf", 0.6291, 0.1684, 0.8312], ["O", 0.3408, 0.6131, 0.88], ["O", 0.216, 0.9343, 0.5403], ["Y", 0.626, 0.9438, 0.6571], ["O", 0.9857, 0.2457, 0.8003], ["O", 0.9987, 0.5592, 0.875], ["Y", 0.3733, 0.4465, 0.8271], ["O", 0.2003, 0.7826, 0.7057], ["O", 0.1668, 0.356, 0.606], ["O", 0.1927, 0.488, 0.956], ["O", 0.3025, 0.1416, 0.9002], ["O", 0.8676, 0.425, 0.7523], ["Hf", 0.8608, 0.5918, 0.5463], ["Y", 0.0181, 0.4363, 0.814], ["Y", 0.4912, 0.5089, 0.7007], ["O", 0.6381, 0.3432, 0.6895], ["Hf", 0.5427, 0.2184, 0.7242], ["O", 0.5071, 0.8453, 0.9497], ["O", 0.705, 0.2043, 0.4946], ["Y", 0.1642, 0.2734, 0.9172], ["Y", 0.4054, 0.9062, 0.7238], ["O", 0.1938, 0.2959, 0.5079], ["O", 0.0214, 0.0579, 0.4947], ["Y", 0.3939, 0.9337, 0.5776], ["O", 0.8138, 0.9262, 0.6244], ["O", 0.8392, 0.5201, 0.6575], ["O", 0.4135, 0.8536, 0.6513], ["Hf", 0.1296, 0.7749, 0.5513], ["Y", 0.9672, 0.8145, 0.6453], ["O", 0.9492, 0.0363, 0.7658], ["O", 0.4987, 0.3967, 0.7626], ["O", 0.5802, 0.5674, 0.822], ["O", 0.9181, 0.9097, 0.8659], ["O", 0.1609, 0.4363, 0.7598], ["O", 0.7, 0.5366, 0.5712], ["O", 0.1424, 0.756, 0.8596], ["Hf", 0.8748, 0.5885, 0.718], ["O", 0.4135, 0.7166, 0.5823], ["O", 0.9711, 0.4629, 0.5825], ["O", 0.3776, 0.3855, 0.4649], ["O", 0.2921, 0.62, 0.793], ["Y", 0.885, 0.2265, 0.7345], ["O", 0.5412, 0.0475, 0.8733], ["Hf", 0.9376, 0.0904, 0.8355], ["O", 0.7482, 0.033, 0.9467], ["Y", 0.3301, 0.0743, 0.8292], ["Y", 0.1185, 0.9335, 0.7551], ["O", 0.8948, 0.8723, 0.9803], ["O", 0.4958, 0.12, 0.7825], ["O", 0.3647, 0.3524, 0.9833], ["O", 0.0489, 0.556, 0.6874], ["O", 0.3008, 0.2626, 0.8091], ["Hf", 0.5941, 0.7172, 0.7765], ["O", 0.0758, 0.7373, 0.9476], ["O", 0.5898, 0.349, 0.8475], ["O", 0.7749, 0.6842, 0.4987], ["O", 0.6194, 0.6307, 0.9747], ["O", 0.9531, 0.7378, 0.5705], ["O", 0.0181, 0.9923, 0.6769], ["O", 0.1037, 0.256, 0.6846], ["O", 0.2661, 0.9621, 0.9615], ["O", 0.7932, 0.2068, 0.8649], ["O", 0.7464, 0.0241, 0.8163], ["O", 0.7354, 0.4444, 0.9402], ["O", 0.135, 0.1405, 0.9901], ["Hf", 0.6194, 0.144, 0.5493], ["O", 0.4581, 0.6931, 0.7328], ["Hf", 0.8685, 0.1, 0.6341], ["O", 0.3746, 0.8631, 0.4691], ["O", 0.3462, 0.4583, 0.5601], ["Hf", 0.0129, 0.4117, 0.646], ["Hf", 0.4259, 0.014, 0.9275], ["O", 0.5234, 0.5542, 0.4984], ["Y", 0.831, 0.2146, 0.9323], ["O", 0.8659, 0.3765, 0.468], ["Hf", 0.2886, 0.7163, 0.6417], ["Hf", 0.3323, 0.762, 0.8384], ["Y", 0.7902, 0.9272, 0.7501], ["Hf", 0.6884, 0.5258, 0.8782], ["O", 0.0129, 0.5302, 0.5032], ["O", 0.2969, 0.5651, 0.6806], ["O", 0.8811, 0.8774, 0.4666], ["O", 0.3245, 0.9113, 0.8797], ["Y", 0.6893, 0.8839, 0.8678], ["O", 0.0333, 0.1151, 0.6034], ["O", 0.1861, 0.4216, 0.8677], ["O", 0.8068, 0.4802, 0.8334], ["O", 0.3884, 0.302, 0.6923], ["O", 0.5723, 0.0052, 0.5916], ["O", 0.5357, 0.28, 0.5764], ["Y", 0.1422, 0.1194, 0.5436], ["Hf", 0.4993, 0.5613, 0.5643], ["Hf", 0.1584, 0.0978, 0.6563], ["O", 0.0138, 0.1369, 0.8982], ["O", 0.5033, 0.0712, 0.6891], ["Hf", 0.6828, 0.4298, 0.7835], ["O", 0.7479, 0.6926, 0.8849], ["O", 0.3002, 0.8921, 0.7867], ["Y", 0.1193, 0.9332, 0.8983], ["O", 0.7016, 0.244, 0.7706], ["O", 0.513, 0.4843, 0.6275], ["O", 0.988, 0.3074, 0.9635], ["O", 0.4936, 0.033, 0.5102], ["O", 0.6845, 0.5771, 0.7391], ["Hf", 0.1604, 0.4608, 0.5523], ["O", 0.7674, 0.0796, 0.694], ["Hf", 0.1602, 0.5953, 0.9017], ["O", 0.7643, 0.7773, 0.799], ["O", 0.0135, 0.6419, 0.7722], ["O", 0.8721, 0.7732, 0.7067], ["Hf", 0.1846, 0.6094, 0.7379]]}, "definitions": "The barrier for holes is the channel's valence edge less the insulator's, and that for electrons is the insulator's conduction edge less the channel's. By our own rule, the glass's valence edge passes over one filled level for every 20 anions, which in oxides usually puts it 0.2 to 0.7 eV under the highest, and with nitrogen can put it further. Its conduction edge passes over up to as many empty levels that are spread over fewer than ten atoms.", "run_times": ["r²SCAN and HSE06 on the channel's crystal in our DFT code (8 atoms): 26 s on 16 vCPUs (Intel Xeon).", "melt, quench and vibrations of the glass with PET-MAD, 6 runs (99 atoms): 831 to 927 s each on 4 vCPUs (Intel Xeon).", "r²SCAN relaxation of the glass in our DFT code, 6 runs (99 atoms): 112 to 301 s each on 16 vCPUs (AMD EPYC, Intel Xeon).", "levels of the glass in our DFT code, once with HSE06 and twice with dielectric-dependent PBE0, 6 runs (99 atoms): 342 to 863 s each on 16 vCPUs (AMD EPYC, Intel Xeon).", "melt and quench of the insulator on the channel with PET-MAD, 10 runs (214 atoms): 691 to 1,792 s each on 16 vCPUs (AMD EPYC, Intel Xeon).", "r²SCAN relaxation of the stack in our DFT code, 10 runs (214 atoms): 121 to 321 s each on 16 vCPUs (AMD EPYC, Intel Xeon)."]}